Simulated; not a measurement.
{"molecule": "MoCl3(PMe3)", "what": "The cross section and rate for the ionisation of trichloro(trimethylphosphine)molybdenum by electrons, with its polarisability, in the gas", "formula": "C3H9Cl3MoP", "ligands": {"PMe3": "trimethylphosphine"}, "about": "Each species is calculated as one molecule in vacuum, in its lowest form found. Molecules are chosen to fill series, and some have never been made.", "series": ["The ions of MCl3(PMe3), in the gas", "The ions of MoClₙ(PMe3), in the gas", "The ions of MoCl3(PMe3)ₙ, in the gas"], "method": {"structure": "The lowest form found of the neutral, a quartet, from starts that the learned potential OrbMol-v2 proposed. It was relaxed in ωB97X-D3(BJ), in PySCF.", "cross_section": "The binary-encounter-Bethe (BEB) model of Kim and Rudd (Phys. Rev. A 50, 3954), a formula with no fitted constant, on the binding and kinetic energies of Hartree–Fock orbitals from PySCF 2.15.1. Those are in def2-TZVP. The level with the largest share (89%) of the orbital that ωB97X-D3(BJ)'s ion lacks is moved to ωB97M-V's vertical ionisation energy, as is any that lies above that, and the others keep Hartree–Fock's energies, which are often too deep. The rates depend strongly on those levels, so they're rougher than the peak. It's the total over all the ions that a collision gives, but leaves out excitation followed by autoionisation. Orbitals of like energies are listed together. Atoms beyond Ne have that basis uncontracted, and SBKJC core potentials, after Huo and Kim (Chem. Phys. Lett. 319, 576). Ionisation from those cores is left out.", "on_G₀W₀'s_levels": "The same sum, on ωB97X-D3(BJ)'s orbitals in that basis, with their binding energies from PySCF's G₀W₀ (density-fitted, by analytic continuation), and with no level moved. Each estimates a band of the photoelectron spectrum, without spin–orbit coupling, though beyond about 20 eV a real band often breaks up into satellites. Levels that DFT puts deeper than 40 eV only keep DFT's energies, and are marked so. A level's make-up is Löwdin's, in the free atoms' orbitals. Each spin has levels of its own, which only roughly stand for the ion's multiplets.", "dipole_and_polarisability": "ωB97M-V without its VV10 term, in PySCF, with all electrons in x2c-TZVPPall and diffuse functions. The polarisability is the electronic part alone, from the dipole in small static fields."}, "checks_against_measurements": ["On 1 measured peak cross section of a transition metal's compound, BEB on Hartree–Fock's levels is off by 0.30 Å² (2.0%), but that is too few to judge. BEB on G₀W₀'s levels is off by 9.7%.", "The rates, and the cross sections away from the peak, aren't checked.", "On 23 measured first photoelectron bands of transition metals' compounds (mostly closed shells), G₀W₀ is off by a mean of 0.25 eV (2.6%) and at most 0.7 eV, which passes the limit of 5% that was set beforehand. Their deeper levels aren't checked.", "On 16 measured polarisabilities (of hydrides, halides, three metallocenes and OsO4), ωB97M-V is off by a mean of 0.31 Å³ (3.6%), which passes the limit of 6% that was set beforehand, as do its trends. It had no case like this one, so this counts as unchecked."], "doubts": ["Some of these results are doubtful; see the notes after them."], "vertical_ionisation_energy_eV": {"ωB97M-V": 7.21, "PBE0-D3(BJ)": 7.05, "r²SCAN-D4": 6.85, "B2GP-PLYP-D3(BJ)": 6.95}, "Hartree–Fock_orbitals_[binding_eV,kinetic_eV,electrons]": [[9.4, 44.2, 1, "moved to the ionisation energy"], [10.5, 40.7, 2], [11.2, 23.7, 1], [11.5, 24.4, 2], [11.7, 22.7, 1], [12.1, 25.8, 1], [12.2, 22.5, 4], [12.4, 24.1, 2], [12.7, 25.8, 2], [13.1, 26.0, 1], [13.4, 28.1, 1], [13.5, 35.4, 1], [13.9, 23.8, 1], [13.9, 27.7, 2], [14.0, 29.8, 2], [14.3, 32.0, 1], [14.5, 35.3, 1], [15.1, 35.5, 1], [15.7, 27.7, 2], [16.3, 26.3, 4], [17.1, 24.1, 4], [17.6, 22.6, 2], [21.0, 23.2, 2], [26.8, 33.6, 4], [28.1, 15.7, 4], [28.6, 15.4, 2], [29.4, 23.8, 2], [48.9, 50.4, 3], [54.5, 49.8, 3], [80.9, 33.1, 1], [85.2, 32.6, 1], [306.5, 435.9, 6]], "BEB_cross_section_Å²": {"8 eV": 0.09, "10 eV": 0.324, "12 eV": 0.8, "15 eV": 3.49, "20 eV": 9.33, "30 eV": 17.5, "50 eV": 24.1, "70 eV": 25.4, "100 eV": 24.5, "200 eV": 19.2, "500 eV": 11.1, "1000 eV": 6.71}, "its_peak": {"eV": 72, "Å²": 25.4}, "BEB_rate_coefficient_for_Maxwellian_electrons_m³_per_s": {"kT = 2 eV": {"value": 6.8e-16, "with_the_methods'_highest_and_lowest_ionisation_energies": [6.8e-16, 7.7e-16]}, "kT = 3 eV": {"value": 5.1e-15, "with_the_methods'_highest_and_lowest_ionisation_energies": [5.1e-15, 5.4e-15]}, "kT = 5 eV": {"value": 3.3e-14, "with_the_methods'_highest_and_lowest_ionisation_energies": [3.3e-14, 3.4e-14]}, "kT = 10 eV": {"value": 1.8e-13, "with_the_methods'_highest_and_lowest_ionisation_energies": [1.8e-13, 1.8e-13]}}, "on_G₀W₀'s_levels": {"G₀W₀_levels_[binding_eV,kinetic_eV,electrons,make-up]": [[7.3, 48.1, 1, "54% Mo 4d, 41% Cl 3p"], [8.3, 47.6, 1, "57% Mo 4d, 40% Cl 3p"], [8.5, 46.9, 1, "60% Mo 4d, 37% Cl 3p"], [10.4, 24.0, 1, "99% Cl 3p"], [10.7, 24.6, 2, "82% Cl 3p"], [10.9, 23.5, 1, "90% Cl 3p"], [11.3, 24.0, 6, "80% Cl 3p"], [11.6, 24.9, 2, "88% Cl 3p"], [11.6, 29.6, 1, "62% Cl 3p, 32% Mo 4d"], [11.7, 27.6, 1, "30% P 3p, 29% Cl 3p"], [12.2, 28.2, 3, "68% Cl 3p, 26% Mo 4d"], [12.4, 28.5, 1, "72% Cl 3p, 25% Mo 4d"], [12.7, 24.6, 1, "81% Cl 3p"], [13.1, 27.8, 1, "69% Cl 3p, 24% Mo 4d"], [13.2, 29.8, 4, "59% C 2p"], [14.7, 28.3, 2, "59% C 2p, 38% H 1s"], [15.3, 26.7, 4, "60% C 2p, 35% H 1s"], [15.9, 24.2, 4, "57% C 2p, 28% H 1s"], [16.3, 22.7, 2, "54% C 2p, 28% H 1s"], [18.9, 24.2, 2, "36% C 2p, 25% P 3s"], [23.5, 34.4, 4, "52% C 2s, 34% H 1s"], [23.6, 15.7, 5, "92% Cl 3s"], [24.0, 15.4, 1, "85% Cl 3s"], [25.5, 23.5, 2, "38% C 2s, 25% P 3s"], [44.7, 50.2, 3, "99% Mo 4p", "DFT's"], [47.0, 50.0, 3, "99% Mo 4p", "DFT's"], [72.1, 33.2, 1, "98% Mo 4s", "DFT's"], [74.0, 33.1, 1, "98% Mo 4s", "DFT's"], [280.5, 435.5, 6, "99% C 1s", "DFT's"]], "BEB_cross_section_Å²": {"8 eV": 0.0727, "10 eV": 0.546, "12 eV": 1.73, "15 eV": 5.72, "20 eV": 12.8, "30 eV": 22.1, "50 eV": 28.9, "70 eV": 29.9, "100 eV": 28.5, "200 eV": 22.0, "500 eV": 12.6, "1000 eV": 7.55}, "its_peak": {"eV": 68, "Å²": 29.9}, "BEB_rate_coefficient_for_Maxwellian_electrons_m³_per_s": {"kT = 2 eV": 1.1e-15, "kT = 3 eV": 7.9e-15, "kT = 5 eV": 4.7e-14, "kT = 10 eV": 2.3e-13}, "agreement": "Its first level, at 7.30 eV, is 1% above ωB97M-V's vertical ionisation energy. Its peak is 18% above that on Hartree–Fock's levels, and its rate at kT = 3 eV is 54% above theirs."}, "in_ωB97M-V": {"dipole_moment_D": 6.09, "mean_polarisability_Å³": 21.8}, "atoms_in_ωB97X-D3(BJ)_Å": "Mo 0.000 0.000 0.000; Cl 0.219 0.073 -2.300; Cl -1.247 -1.946 0.042; Cl 1.016 1.228 1.694; C -3.161 0.870 -1.246; P -1.941 1.389 -0.021; C -1.546 3.112 -0.399; C -2.795 1.399 1.572; H -3.458 -0.165 -1.028; H -2.692 0.891 -2.239; H -4.039 1.532 -1.224; H -2.456 3.730 -0.411; H -1.058 3.153 -1.384; H -0.846 3.491 0.358; H -3.088 0.368 1.819; H -3.688 2.040 1.535; H -2.104 1.764 2.344", "notes_on_the_results": {"doubts": ["The doublet of MoCl3(PMe3) lies too close to its quartet to be sure of its spin."]}, "run_times": ["ωB97X-D3(BJ) relaxations of a neutral species, with its vibrations, and its single points in four functionals and with spin–orbit coupling, and its ions at that structure, its Hartree–Fock orbitals and its dipole in small fields, in PySCF (17 atoms): 4,544 s on 8 vCPUs (AMD EPYC).", "ωB97X-D3(BJ) single points of a neutral and its cation, with the neutral's Hartree–Fock orbitals and G0W0 levels, in PySCF (17 atoms): 291 s on 8 vCPUs (AMD EPYC)."]}